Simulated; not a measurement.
{"formula": "Ca(BF4)2", "space_group": "C2/c", "property": "lattice thermal conductivity", "of": {"temperature_K": 300}, "method": {"name": "the phonons' Boltzmann equation with three-phonon, four-phonon and isotope scattering, and wave-like tunnelling between branches, on forces from r²SCAN", "program": "The DFT code, phono3py 4.13 and FourPhonon 1.3, with our own scripts for the force constants", "known_error": "In our tests near 300 K, some in PBEsol, crystals that were too anharmonic for this method or had imaginary modes came out at 0.3 to 4 times the measured value."}, "notes": ["The crystal is taken as perfectly ordered, and any mixing of its elements on one kind of site, as in a solid solution, would usually lower the conductivity, and greatly if their masses differ widely.", "An element's sites are numbered in the order in which the structure lists them.", "Wavevectors q are in the reciprocal axes of the conventional cell.", "The remaining notes are on the crystal's structure and ground state.", "The gap of a halide in r²SCAN is typically 25 to 35% too narrow, by our tests."], "caution": "Some of these results are doubtful; see the notes after them.", "structure": {"cell": {"a": 11.176, "b": 7.269, "c": 10.229, "beta": 125.52}, "sites": [["Ca", "4e", 0, 0.144, 0.25], ["B", "8f", 0.1959, 0.0769, 0.6029], ["F", "8f", 0.1171, 0.2389, 0.5256], ["F", "8f", 0.145, 0.003, 0.1864], ["F", "8f", 0.1712, 0.0408, 0.981], ["F", "8f", 0.1545, 0.3829, 0.2894]], "relaxed_in": "r²SCAN", "starting_structure": "a calculated one from the Alexandria database"}, "values": {"conductivity_W_per_m_K": null}, "ground_state": {"method": "r²SCAN", "program": "dft", "energy_above_hull_meV_per_atom": 34, "magnetic_order": "none"}, "notes_on_the_results": {"notes": ["The conductivity isn't settled, since the calculation gives its phonons a mean width of 41.3% of their frequencies, counting none as over 100%, which is too wide for the method, whose limit is 8%. That width may be the method's error, since the crystal has stiff bonds, with phonons up to 1174 cm⁻¹, and where such bonds swing, as in a molecular ion, this method can overstate four-phonon scattering. Without four-phonon scattering, whose calculated rates are unsure once they are so high, the mean width would be 7.4%. The fitted force constants give no imaginary phonon.", "The solution itself came to 1.06 W/(m K), as a mean over directions. That and the figures below may be far off, and count as no values. In our tests, crystals that were too anharmonic mostly came out at 0.4 to 0.9 times their measured conductivities, but CuI at 4 times. The force constants were fitted to the forces in 70 randomly displaced supercells, with Born charges found by perturbation theory with r²SCAN.", "By direction, the solution came to 0.98 W/(m K) along a, 1.16 along b and 1.03 along c.", "The heat capacity is 1.86 MJ/(m³ K). In displacements as large as classical thermal motion's, the cubic forces are 14% of the harmonic ones. The strongest bonds set that figure, which says little of a loosely held atom. Over all the modes, most of which carry little heat, the phonons' widths are on average 41.3% of their frequencies, and would be 7.4% without four-phonon scattering. Four-phonon collisions make 54% of the scattering of those that carry the heat.", "Half of the heat is carried by phonons below 166 cm⁻¹, and nine tenths below 292, in a spectrum that reaches 1174 and whose widest gap runs from 785 to 1024. Half is carried by free paths of over 0.23 nm, in modes that hold 6.7% of the heat capacity. Half is carried by phonons that are faster than 1.5 km/s, and half by those that live longer than 0.17 ps. These medians follow whichever modes still carry the heat, so more scattering can raise them.", "By frequency, in steps of 100 cm⁻¹ from zero, the shares of the heat are 31, 31, 29, 3, 0 and 4%, with 3% above 600. By branch, counted from the lowest at each wavevector, the first 6 carry 4, 9, 4, 2, 2 and 3%, and the other 60 together 76%.", "These are the 8 modes with the largest shares of the heat on this mesh of 350 wavevectors, each with its number of equivalent wavevectors, its frequency, speed and lifetime, and their joint share: branch 2 at q = (0, 1/7, 0), ×2, 9 cm⁻¹, 1.4 km/s, 9.0 ps, 4.2%; branch 2 at q = (1/5, 0, −1/5), ×2, 16 cm⁻¹, 2.6 km/s, 0.98 ps, 1.7%; branch 2 at q = (1/5, 0, −2/5), ×2, 21 cm⁻¹, 2.9 km/s, 0.46 ps, 0.7%; branch 30 at q = (1/5, 1/7, −1/5), ×4, 292 cm⁻¹, 3.8 km/s, 0.16 ps, 0.6%; branch 30 at q = (1/5, 1/7, 0), ×4, 285 cm⁻¹, 3.4 km/s, 0.20 ps, 0.6%; branch 2 at q = (2/5, 1/7, −1/5), ×4, 27 cm⁻¹, 1.9 km/s, 0.41 ps, 0.6%; branch 24 at q = (2/5, 1/7, −2/5), ×4, 163 cm⁻¹, 2.4 km/s, 0.29 ps, 0.5%; branch 1 at q = (0, 0, 1/5), ×2, 4 cm⁻¹, 1.1 km/s, 1.4 ps, 0.4%. The modes nearest Γ also stand for the longer waves that the mesh misses, so their shares, and those of the lowest frequencies, depend on the mesh. The four-phonon rates are sampled at random, so the lifetime and share of a mode that is scattered mostly that way can be far off.", "It would be 30% higher without four-phonon scattering, the same with one isotope of each element, and the same by relaxation times, which treat every collision as resisting the flow. Tunnelling between modes gives 95% of it, or 1.0 W/(m K), which is left out of the shares of the heat above. In grains of 100 nm, whose walls scatter every phonon, it is 1.06 W/(m K), or 100% as much. That includes 1.0 W/(m K) of tunnelling, which was calculated again with the walls' scattering added to the modes' widths. Of the heat in those grains, tunnelling aside, half is carried below 167 cm⁻¹ and nine tenths below 292, and the lowest three branches carry 17%. With tunnelling, the conductivity within such a grain is 0.98 W/(m K) along a, 1.16 along b and 1.03 along c. Tunnelling isn't calculated again for the mean values without four-phonon scattering and with one isotope of each element, but is held at 1.0 W/(m K).", "By the fitted force constants, the lowest optical mode at Γ is 37 cm⁻¹, with 84% of its kinetic energy on F (36% on F2 and 27% on F4); and the lowest mode of the waves that double the cell, at the zone-boundary point q = (1, 0, 0), is 4 cm⁻¹, with 87% of its kinetic energy on F (44% on F2 and 20% on F3) and 10% on B. Under 40 cm⁻¹ the fit can be off by tens of cm⁻¹, and can hide a weak instability. A mode can be low because its atoms are heavy, so these shares needn't show which atom is held most loosely.", "At 300 K its phonons are strongly damped. Heat then also shifts their frequencies, which is left out, and can change the value by a third or more. The widths and the four-phonon share may be too high, and the conductivity too low, since the crystal has stiff bonds, with phonons up to 1174 cm⁻¹, and where such bonds swing, as in a molecular ion, this method can overstate four-phonon scattering.", "Its harmonic spectrum, by frozen waves, leaves it unsettled whether any mode is imaginary. The lowest came out at 7i cm⁻¹ at the zone-boundary point q = (1, 0, 0).", "The remaining notes are on the crystal's structure and ground state.", "The crystal's relaxation moved far from the starting structure.", "The crystal lies 34 meV per atom above another structure of this formula, in space group Pbca."]}, "run_times": {"this_property": ["Drawing of randomly displaced supercells: 2 s on 4 vCPUs (Intel Xeon).", "r²SCAN single point, 60 runs: from 5 s (66 atoms, 4 k-points) to 39 s (110 atoms, 4 k-points) on 16 vCPUs, summing to 12 min.", "r²SCAN single point, 14 runs (2 k-points): from 22 s to 39 s (both of those: 88 atoms) on 4 vCPUs (Intel Xeon), summing to 6.9 min.", "r²SCAN DFPT permittivity and Born charges with their ground state (22 atoms, 36 k-points, further k-points of its own for the field's response): 14 s on 16 vCPUs (AMD EPYC).", "phono3py and FourPhonon, phonon Boltzmann transport with three-phonon scattering and randomly sampled four-phonon processes, after a fit of force constants to given forces (22 atoms, 350 three-phonon q-points): 6.0 min on 16 vCPUs (AMD EPYC).", "Together these used 5.4 vCPU-hours."]}}